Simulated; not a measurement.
{"formula": "BaV4O9", "space_group": "P2/c", "property": "shifts of the vibrations at Γ with pressure", "method": {"name": "harmonic modes at Γ, from force constants by displacements in r²SCAN+U, in cells with 2% less and more volume, with the shape and atoms relaxed, in the same magnetic order", "program": "The DFT code, with our own scripts for the modes and their slopes", "known_error": "We haven't tested a magnet's slopes against measurement, but in 14 insulators without moments, half of 62 measured slopes, all under 10 cm⁻¹ per GPa, were met within 0.4."}, "notes": ["A Grüneisen parameter is −d ln ν/d ln V, and a slope is that times the frequency over the bulk modulus, both at zero pressure and 0 K.", "In our tests, two codes' Grüneisen parameters differed by up to 0.15 for lines above 170 cm⁻¹, and mostly by up to 0.4 for those from 90 to 150, and none under 90 was compared. For a line near 90 cm⁻¹ that pressure softens fast, they were −5.9 and −4.4.", "Polar modes are taken at their transverse frequencies.", "The cell's angles change too, so the axes' changes needn't add up to the volume's.", "The remaining notes are on the crystal's structure and ground state.", "r²SCAN+U can choose the wrong magnetic order, or give one to a crystal that really has none.", "A U can give moments to a compound with one d electron that really has none, as it does the metal SrVO₃, and VO₂, whose ions really pair."], "caution": "The crystal's structure or ground state is in some doubt; see the notes after the results.", "values": {"highest_mode_slope_cm-1_per_GPa": 5.2, "highest_mode_gruneisen_parameter": 0.41, "least_gruneisen_parameter_of_modes_from_50_cm-1": 0.1, "modes": [{"frequency_cm-1": 63, "symmetry": "Bg", "allowed_in": "Raman", "gruneisen_parameter": 4.1, "slope_cm-1_per_GPa": 3.3, "kinetic_energy_and_motion": "Ba 92%"}, {"frequency_cm-1": 67, "symmetry": "Bg", "allowed_in": "Raman", "gruneisen_parameter": 5.7, "slope_cm-1_per_GPa": 4.8, "kinetic_energy_and_motion": "Ba 97%"}, {"frequency_cm-1": 72, "symmetry": "Ag", "allowed_in": "Raman", "gruneisen_parameter": 3.2, "slope_cm-1_per_GPa": 2.9, "kinetic_energy_and_motion": "Ba 94%"}, {"frequency_cm-1": 73, "symmetry": "Bu", "allowed_in": "infrared", "gruneisen_parameter": 7.2, "slope_cm-1_per_GPa": 6.7, "kinetic_energy_and_motion": "Ba 71%, V 15%"}, {"frequency_cm-1": 83, "symmetry": "Bu", "allowed_in": "infrared", "gruneisen_parameter": 5.4, "slope_cm-1_per_GPa": 5.7, "kinetic_energy_and_motion": "Ba 70%, O 19%"}, {"frequency_cm-1": 91, "symmetry": "Au", "allowed_in": "infrared", "gruneisen_parameter": 3.4, "slope_cm-1_per_GPa": 3.9, "kinetic_energy_and_motion": "Ba 69%, V 19%"}, {"frequency_cm-1": 109, "symmetry": "Au", "allowed_in": "infrared", "gruneisen_parameter": 2.4, "slope_cm-1_per_GPa": 3.4, "kinetic_energy_and_motion": "O 56%, V 43%"}, {"frequency_cm-1": 139, "symmetry": "Bg", "allowed_in": "Raman", "gruneisen_parameter": 2.0, "slope_cm-1_per_GPa": 3.5, "kinetic_energy_and_motion": "V 49%, O 48%"}, {"frequency_cm-1": 149, "symmetry": "Bu", "allowed_in": "infrared", "gruneisen_parameter": 1.3, "slope_cm-1_per_GPa": 2.5, "kinetic_energy_and_motion": "V 61%, O 39%"}, {"frequency_cm-1": 151, "symmetry": "Ag", "allowed_in": "Raman", "gruneisen_parameter": 1.4, "slope_cm-1_per_GPa": 2.8, "kinetic_energy_and_motion": "V 60%, O 35%"}, {"frequency_cm-1": 171, "symmetry": "Bu", "allowed_in": "infrared", "gruneisen_parameter": 0.45, "slope_cm-1_per_GPa": 1.0, "kinetic_energy_and_motion": "O 81%, V 19%"}, {"frequency_cm-1": 172, "symmetry": "Bg", "allowed_in": "Raman", "gruneisen_parameter": 0.35, "slope_cm-1_per_GPa": 0.8, "kinetic_energy_and_motion": "V 55%, O 40%"}, {"frequency_cm-1": 175, "symmetry": "Ag", "allowed_in": "Raman", "gruneisen_parameter": 0.58, "slope_cm-1_per_GPa": 1.3, "kinetic_energy_and_motion": "V 55%, O 45%"}, {"frequency_cm-1": 175, "symmetry": "Bg", "allowed_in": "Raman", "gruneisen_parameter": 1.46, "slope_cm-1_per_GPa": 3.3, "kinetic_energy_and_motion": "O 56%, V 44%"}, {"frequency_cm-1": 188, "symmetry": "Au", "allowed_in": "infrared", "gruneisen_parameter": 0.5, "slope_cm-1_per_GPa": 1.2, "kinetic_energy_and_motion": "V 64%, O 36%"}, {"frequency_cm-1": 197, "symmetry": "Ag", "allowed_in": "Raman", "gruneisen_parameter": 1.17, "slope_cm-1_per_GPa": 3.0, "kinetic_energy_and_motion": "V 54%, O 46%"}, {"frequency_cm-1": 198, "symmetry": "Bu", "allowed_in": "infrared", "gruneisen_parameter": 0.48, "slope_cm-1_per_GPa": 1.2, "kinetic_energy_and_motion": "O 52%, V 48%"}, {"frequency_cm-1": 204, "symmetry": "Bg", "allowed_in": "Raman", "gruneisen_parameter": 0.98, "slope_cm-1_per_GPa": 2.6, "kinetic_energy_and_motion": "V 56%, O 44%"}, {"frequency_cm-1": 222, "symmetry": "Au", "allowed_in": "infrared", "gruneisen_parameter": 0.82, "slope_cm-1_per_GPa": 2.3, "kinetic_energy_and_motion": "O 76%, V 23%"}, {"frequency_cm-1": 224, "symmetry": "Au", "allowed_in": "infrared", "gruneisen_parameter": 1.1, "slope_cm-1_per_GPa": 3.1, "kinetic_energy_and_motion": "O 85%"}, {"frequency_cm-1": 230, "symmetry": "Bu", "allowed_in": "infrared", "gruneisen_parameter": 0.66, "slope_cm-1_per_GPa": 1.9, "kinetic_energy_and_motion": "O 53%, V 46%"}, {"frequency_cm-1": 230, "symmetry": "Ag", "allowed_in": "Raman", "gruneisen_parameter": 1.22, "slope_cm-1_per_GPa": 3.6, "kinetic_energy_and_motion": "O 78%, V 21%"}, {"frequency_cm-1": 234, "symmetry": "Bg", "allowed_in": "Raman", "gruneisen_parameter": 0.55, "slope_cm-1_per_GPa": 1.6, "kinetic_energy_and_motion": "O 52%, V 48%"}, {"frequency_cm-1": 239, "symmetry": "Ag", "allowed_in": "Raman", "gruneisen_parameter": 1.24, "slope_cm-1_per_GPa": 3.8, "kinetic_energy_and_motion": "O 70%, V 30%"}, {"frequency_cm-1": 247, "symmetry": "Bg", "allowed_in": "Raman", "gruneisen_parameter": 0.59, "slope_cm-1_per_GPa": 1.9, "kinetic_energy_and_motion": "O 50%, V 49%"}, {"frequency_cm-1": 256, "symmetry": "Au", "allowed_in": "infrared", "gruneisen_parameter": 0.8, "slope_cm-1_per_GPa": 2.6, "kinetic_energy_and_motion": "O 58%, V 42%"}, {"frequency_cm-1": 263, "symmetry": "Au", "allowed_in": "infrared", "gruneisen_parameter": 0.77, "slope_cm-1_per_GPa": 2.6, "kinetic_energy_and_motion": "O 55%, V 45%"}, {"frequency_cm-1": 265, "symmetry": "Ag", "allowed_in": "Raman", "gruneisen_parameter": 0.73, "slope_cm-1_per_GPa": 2.5, "kinetic_energy_and_motion": "O 71%, V 29%"}, {"frequency_cm-1": 275, "symmetry": "Bg", "allowed_in": "Raman", "gruneisen_parameter": 0.75, "slope_cm-1_per_GPa": 2.6, "kinetic_energy_and_motion": "O 64%, V 35%"}, {"frequency_cm-1": 279, "symmetry": "Bu", "allowed_in": "infrared", "gruneisen_parameter": 0.74, "slope_cm-1_per_GPa": 2.6, "kinetic_energy_and_motion": "O 56%, V 44%"}, {"frequency_cm-1": 279, "symmetry": "Au", "allowed_in": "infrared", "gruneisen_parameter": 0.79, "slope_cm-1_per_GPa": 2.8, "kinetic_energy_and_motion": "O 53%, V 47%"}, {"frequency_cm-1": 282, "symmetry": "Bu", "allowed_in": "infrared", "gruneisen_parameter": 0.75, "slope_cm-1_per_GPa": 2.7, "kinetic_energy_and_motion": "O 80%, V 20%"}, {"frequency_cm-1": 287, "symmetry": "Ag", "allowed_in": "Raman", "gruneisen_parameter": 0.76, "slope_cm-1_per_GPa": 2.8, "kinetic_energy_and_motion": "V 80%, O 20%"}, {"frequency_cm-1": 310, "symmetry": "Bu", "allowed_in": "infrared", "gruneisen_parameter": 0.72, "slope_cm-1_per_GPa": 2.9, "kinetic_energy_and_motion": "O 77%, V 22%"}, {"frequency_cm-1": 311, "symmetry": "Bg", "allowed_in": "Raman", "gruneisen_parameter": 0.5, "slope_cm-1_per_GPa": 2.0, "kinetic_energy_and_motion": "O 53%, V 46%"}, {"frequency_cm-1": 328, "symmetry": "Bg", "allowed_in": "Raman", "gruneisen_parameter": 0.36, "slope_cm-1_per_GPa": 1.5, "kinetic_energy_and_motion": "O 56%, V 44%"}, {"frequency_cm-1": 335, "symmetry": "Ag", "allowed_in": "Raman", "gruneisen_parameter": 0.37, "slope_cm-1_per_GPa": 1.6, "kinetic_energy_and_motion": "V 59%, O 41%"}, {"frequency_cm-1": 344, "symmetry": "Bu", "allowed_in": "infrared", "gruneisen_parameter": 0.41, "slope_cm-1_per_GPa": 1.8, "kinetic_energy_and_motion": "V 79%, O 21%"}, {"frequency_cm-1": 344, "symmetry": "Ag", "allowed_in": "Raman", "gruneisen_parameter": 0.41, "slope_cm-1_per_GPa": 1.8, "kinetic_energy_and_motion": "O 63%, V 37%"}, {"frequency_cm-1": 347, "symmetry": "Au", "allowed_in": "infrared", "gruneisen_parameter": 0.45, "slope_cm-1_per_GPa": 2.0, "kinetic_energy_and_motion": "V 74%, O 26%"}, {"frequency_cm-1": 371, "symmetry": "Bg", "allowed_in": "Raman", "gruneisen_parameter": 0.48, "slope_cm-1_per_GPa": 2.3, "kinetic_energy_and_motion": "O 85%"}, {"frequency_cm-1": 387, "symmetry": "Bg", "allowed_in": "Raman", "gruneisen_parameter": 0.44, "slope_cm-1_per_GPa": 2.2, "kinetic_energy_and_motion": "O 68%, V 32%"}, {"frequency_cm-1": 388, "symmetry": "Au", "allowed_in": "infrared", "gruneisen_parameter": 0.49, "slope_cm-1_per_GPa": 2.4, "kinetic_energy_and_motion": "O 58%, V 42%"}, {"frequency_cm-1": 391, "symmetry": "Bu", "allowed_in": "infrared", "gruneisen_parameter": 0.35, "slope_cm-1_per_GPa": 1.8, "kinetic_energy_and_motion": "O 84%, V 16%"}, {"frequency_cm-1": 394, "symmetry": "Ag", "allowed_in": "Raman", "gruneisen_parameter": 0.32, "slope_cm-1_per_GPa": 1.6, "kinetic_energy_and_motion": "O 58%, V 42%"}, {"frequency_cm-1": 405, "symmetry": "Bg", "allowed_in": "Raman", "gruneisen_parameter": 0.77, "slope_cm-1_per_GPa": 4.0, "kinetic_energy_and_motion": "O 89%"}, {"frequency_cm-1": 407, "symmetry": "Bu", "allowed_in": "infrared", "gruneisen_parameter": 0.53, "slope_cm-1_per_GPa": 2.7, "kinetic_energy_and_motion": "O 79%, V 21%"}, {"frequency_cm-1": 424, "symmetry": "Au", "allowed_in": "infrared", "gruneisen_parameter": 0.35, "slope_cm-1_per_GPa": 1.9, "kinetic_energy_and_motion": "O 83%, V 17%"}, {"frequency_cm-1": 424, "symmetry": "Ag", "allowed_in": "Raman", "gruneisen_parameter": 0.46, "slope_cm-1_per_GPa": 2.5, "kinetic_energy_and_motion": "O 90%"}, {"frequency_cm-1": 464, "symmetry": "Au", "allowed_in": "infrared", "gruneisen_parameter": 0.59, "slope_cm-1_per_GPa": 3.5, "kinetic_energy_and_motion": "O 92%"}, {"frequency_cm-1": 468, "symmetry": "Bg", "allowed_in": "Raman", "gruneisen_parameter": 0.51, "slope_cm-1_per_GPa": 3.0, "kinetic_energy_and_motion": "O 92%"}, {"frequency_cm-1": 470, "symmetry": "Bu", "allowed_in": "infrared", "gruneisen_parameter": 0.58, "slope_cm-1_per_GPa": 3.5, "kinetic_energy_and_motion": "O 83%, V 17%; stretches V–O"}, {"frequency_cm-1": 478, "symmetry": "Bu", "allowed_in": "infrared", "gruneisen_parameter": 0.75, "slope_cm-1_per_GPa": 4.6, "kinetic_energy_and_motion": "O 83%, V 17%"}, {"frequency_cm-1": 481, "symmetry": "Bg", "allowed_in": "Raman", "gruneisen_parameter": 0.48, "slope_cm-1_per_GPa": 3.0, "kinetic_energy_and_motion": "O 88%; stretches V–O"}, {"frequency_cm-1": 482, "symmetry": "Ag", "allowed_in": "Raman", "gruneisen_parameter": 0.63, "slope_cm-1_per_GPa": 3.9, "kinetic_energy_and_motion": "O 67%, V 33%; stretches V–O"}, {"frequency_cm-1": 495, "symmetry": "Ag", "allowed_in": "Raman", "gruneisen_parameter": 0.54, "slope_cm-1_per_GPa": 3.4, "kinetic_energy_and_motion": "O 93%"}, {"frequency_cm-1": 506, "symmetry": "Au", "allowed_in": "infrared", "gruneisen_parameter": 0.45, "slope_cm-1_per_GPa": 2.9, "kinetic_energy_and_motion": "O 92%"}, {"frequency_cm-1": 510, "symmetry": "Bu", "allowed_in": "infrared", "gruneisen_parameter": 0.71, "slope_cm-1_per_GPa": 4.6, "kinetic_energy_and_motion": "O 89%"}, {"frequency_cm-1": 510, "symmetry": "Au", "allowed_in": "infrared", "gruneisen_parameter": 0.66, "slope_cm-1_per_GPa": 4.3, "kinetic_energy_and_motion": "O 76%, V 24%"}, {"frequency_cm-1": 522, "symmetry": "Ag", "allowed_in": "Raman", "gruneisen_parameter": 0.44, "slope_cm-1_per_GPa": 2.9, "kinetic_energy_and_motion": "O 88%"}, {"frequency_cm-1": 532, "symmetry": "Bg", "allowed_in": "Raman", "gruneisen_parameter": 0.61, "slope_cm-1_per_GPa": 4.2, "kinetic_energy_and_motion": "O 90%"}, {"frequency_cm-1": 537, "symmetry": "Ag", "allowed_in": "Raman", "gruneisen_parameter": 0.57, "slope_cm-1_per_GPa": 3.9, "kinetic_energy_and_motion": "O 96%"}, {"frequency_cm-1": 537, "symmetry": "Bg", "allowed_in": "Raman", "gruneisen_parameter": 0.56, "slope_cm-1_per_GPa": 3.8, "kinetic_energy_and_motion": "O 78%, V 22%"}, {"frequency_cm-1": 548, "symmetry": "Bu", "allowed_in": "infrared", "gruneisen_parameter": 0.44, "slope_cm-1_per_GPa": 3.0, "kinetic_energy_and_motion": "O 92%"}, {"frequency_cm-1": 553, "symmetry": "Ag", "allowed_in": "Raman", "gruneisen_parameter": 0.66, "slope_cm-1_per_GPa": 4.7, "kinetic_energy_and_motion": "O 87%; stretches V–O"}, {"frequency_cm-1": 561, "symmetry": "Au", "allowed_in": "infrared", "gruneisen_parameter": 0.66, "slope_cm-1_per_GPa": 4.8, "kinetic_energy_and_motion": "O 82%, V 18%"}, {"frequency_cm-1": 570, "symmetry": "Bu", "allowed_in": "infrared", "gruneisen_parameter": 0.55, "slope_cm-1_per_GPa": 4.0, "kinetic_energy_and_motion": "O 90%"}, {"frequency_cm-1": 580, "symmetry": "Au", "allowed_in": "infrared", "gruneisen_parameter": 0.36, "slope_cm-1_per_GPa": 2.7, "kinetic_energy_and_motion": "O 90%"}, {"frequency_cm-1": 588, "symmetry": "Bg", "allowed_in": "Raman", "gruneisen_parameter": 0.57, "slope_cm-1_per_GPa": 4.3, "kinetic_energy_and_motion": "O 95%"}, {"frequency_cm-1": 619, "symmetry": "Ag", "allowed_in": "Raman", "gruneisen_parameter": 0.43, "slope_cm-1_per_GPa": 3.4, "kinetic_energy_and_motion": "O 91%"}, {"frequency_cm-1": 637, "symmetry": "Bu", "allowed_in": "infrared", "gruneisen_parameter": 0.51, "slope_cm-1_per_GPa": 4.1, "kinetic_energy_and_motion": "O 91%"}, {"frequency_cm-1": 650, "symmetry": "Au", "allowed_in": "infrared", "gruneisen_parameter": 0.46, "slope_cm-1_per_GPa": 3.8, "kinetic_energy_and_motion": "O 82%, V 18%"}, {"frequency_cm-1": 673, "symmetry": "Bg", "allowed_in": "Raman", "gruneisen_parameter": 0.5, "slope_cm-1_per_GPa": 4.3, "kinetic_energy_and_motion": "O 89%"}, {"frequency_cm-1": 714, "symmetry": "Au", "allowed_in": "infrared", "gruneisen_parameter": 0.13, "slope_cm-1_per_GPa": 1.2, "kinetic_energy_and_motion": "O 83%, V 17%; stretches V–O"}, {"frequency_cm-1": 714, "symmetry": "Bu", "allowed_in": "infrared", "gruneisen_parameter": 0.1, "slope_cm-1_per_GPa": 0.9, "kinetic_energy_and_motion": "O 80%, V 20%; stretches V–O"}, {"frequency_cm-1": 744, "symmetry": "Bg", "allowed_in": "Raman", "gruneisen_parameter": 0.18, "slope_cm-1_per_GPa": 1.8, "kinetic_energy_and_motion": "O 81%, V 19%; stretches V–O"}, {"frequency_cm-1": 744, "symmetry": "Ag", "allowed_in": "Raman", "gruneisen_parameter": 0.21, "slope_cm-1_per_GPa": 2.0, "kinetic_energy_and_motion": "O 82%, V 18%; stretches V–O"}, {"frequency_cm-1": 937, "symmetry": "Bu", "allowed_in": "infrared", "gruneisen_parameter": 0.51, "slope_cm-1_per_GPa": 6.1, "kinetic_energy_and_motion": "O 77%, V 23%; stretches V–O"}, {"frequency_cm-1": 951, "symmetry": "Bg", "allowed_in": "Raman", "gruneisen_parameter": 0.48, "slope_cm-1_per_GPa": 5.9, "kinetic_energy_and_motion": "O 76%, V 24%; stretches V–O"}, {"frequency_cm-1": 984, "symmetry": "Au", "allowed_in": "infrared", "gruneisen_parameter": 0.46, "slope_cm-1_per_GPa": 5.8, "kinetic_energy_and_motion": "O 76%, V 24%; stretches V–O"}, {"frequency_cm-1": 999, "symmetry": "Ag", "allowed_in": "Raman", "gruneisen_parameter": 0.41, "slope_cm-1_per_GPa": 5.2, "kinetic_energy_and_motion": "O 75%, V 25%; stretches V–O"}], "bulk_modulus_GPa": 78, "percent_change_of_axes_for_1_percent_of_volume": {"a": 0.62, "b": 0.16, "c": 0.11}}, "structure": {"cell": {"a": 7.77, "b": 4.975, "c": 9.344, "beta": 111.35}, "sites": [["Ba", "2e", 0, 0.1721, 0.25], ["V", "4g", 0.3082, 0.2621, 0.6537], ["V", "4g", 0.4315, 0.2489, 0.0495], ["O", "2f", 0.5, 0.4522, 0.25], ["O", "4g", 0.1091, 0.3614, 0.6531], ["O", "4g", 0.2375, 0.0854, 0.0571], ["O", "4g", 0.3321, 0.407, 0.4664], ["O", "4g", 0.418, 0.0805, 0.8545]], "relaxed_in": "r²SCAN+U (U = 1 eV on V)", "starting_structure": "a measured one from the Crystallography Open Database"}, "ground_state": {"method": "r²SCAN+U", "program": "dft", "energy_above_hull_meV_per_atom": 7, "magnetic_order": "antiferromagnetic"}, "notes_on_the_results": {"notes": ["A separate calculation of its harmonic spectrum, by frozen waves, found no imaginary mode at its own wavevectors.", "The remaining notes are on the crystal's structure and ground state.", "Learned potentials relaxed some other structures of this formula and put them higher, and DFT didn't calculate them, so one may still be lower."]}, "run_times": {"this_property": ["r²SCAN+U relaxation in a fixed cell, 9 runs (56 atoms, 72 k-points, spin-polarised): from 73 s (2 steps) to 3.0 min (6 steps) on 16 vCPUs (AMD EPYC), summing to 20 min.", "r²SCAN+U finite-difference Γ-point phonons with their ground state, 3 runs (56 atoms, 40 k-points, spin-polarised): 45 to 47 min each on 16 vCPUs (AMD EPYC), summing to 2.3 h.", "Together these used 42 vCPU-hours."]}}